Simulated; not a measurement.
{"formula": "NbO2", "space_group": "P2/c", "property": "band gap", "method": {"name": "HSE06, without phonons or spin–orbit coupling", "program": "dft", "known_error": "In our tests HSE06 closed several narrow gaps, of up to 0.3 eV, and an optical one of 0.75 eV. A zero can also be false where the real crystal has a lower symmetry."}, "notes": ["The calculation keeps the crystal's symmetry, so it could miss a gap that needs orbitals or charges to order, or atoms to pair."], "caution": "The crystal's structure or ground state is in some doubt; see the notes after the results.", "values": {"band_gap_eV": 0.0}, "measured": ["Measured on NbO2 (I41/a): band gap 0.88 eV."], "structure": {"cell": {"a": 4.836, "b": 5.732, "c": 5.044, "beta": 94.25}, "sites": [["Nb", "2e", 0, 0.1246, 0.25], ["Nb", "2f", 0.5, 0.664, 0.25], ["O", "4g", 0.2493, 0.1414, 0.9255], ["O", "4g", 0.2731, 0.3802, 0.4076]], "relaxed_in": "r²SCAN", "starting_structure": "a calculated one from the Alexandria database"}, "ground_state": {"method": "r²SCAN", "program": "dft", "energy_above_hull_meV_per_atom": 78, "band_gap_eV": 0.0, "magnetic_order": "none"}, "notes_on_the_results": {"notes": ["The valence and conduction bands overlap, by at least 0.37 eV.", "The remaining notes are on the crystal's structure and ground state.", "The crystal lies 78 meV per atom above another structure of this formula, one from the Materials Project in space group I4_1/a.", "The ground state's bands, in r²SCAN, touch or overlap only slightly, and that functional can close a real gap."]}, "run_times": {"this_property": ["HSE06 single point with band energies (12 atoms, 108 k-points, bands at 9 k-points): 1.7 min on 16 vCPUs (AMD EPYC).", "HSE06 single point (12 atoms, 108 k-points): 57 s on 16 vCPUs (AMD EPYC).", "Together these used 43 vCPU-minutes."]}}